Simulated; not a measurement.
{"formula": "SnI4", "space_group": "P-43m", "property": "spin–orbit splittings at the band edges", "method": {"name": "r²SCAN with spin–orbit coupling", "program": "dft", "known_error": "In our tests on 11 semiconductors with no atom heavier than tellurium, r²SCAN's split-off energies were typically 5% under the measured ones (in Carrier and Wei, arXiv:cond-mat/0403409), while its gaps are usually too narrow, and its spin splittings have had only one test against measurement (Sakano et al., arXiv:1205.3005)."}, "notes": ["The bands, and so the gap, were made self-consistent with spin–orbit coupling, with no atom moved.", "The remaining notes are on the crystal's structure and ground state.", "A real form can lie above another if it is made at high pressure or temperature. DFT can also misrank two forms, as r²SCAN puts rutile above anatase, and hcp Co above bcc.", "With spin–orbit coupling a gap in r²SCAN+rVV10 is usually too narrow, so it needn't be nearer the real one than the gap without."], "caution": "Some of these results are doubtful; see the notes after them.", "structure": {"cell": {"a": 6.084}, "sites": [["Sn", "1a", 0, 0, 0], ["I", "4e", 0.2549, 0.2549, 0.2549]], "relaxed_in": "r²SCAN+rVV10", "starting_structure": "a calculated one from the Materials Project"}, "values": {"r²SCAN_gap_without_the_coupling_eV": 1.14, "r²SCAN_gap_with_the_coupling_eV": 0.87, "valence_top_at": "Γ", "conduction_bottom_at": "Γ", "valence_spin_splitting_meV": 0, "conduction_spin_splitting_meV": 0, "conduction_spin_splitting_coefficient_α_eV_Å": "under 0.05"}, "measured": ["Measured on SnI4 (Pa-3): optical gap 2.6 eV (film, UV-vis absorption)."], "ground_state": {"method": "r²SCAN+rVV10", "program": "dft", "energy_above_hull_meV_per_atom": 31, "magnetic_order": "none"}, "notes_on_the_results": {"notes": ["Without the coupling, the valence edge at Γ is a threefold level. With it, the second pair of levels there lies under 1 meV lower than the first, and the third 803 meV lower. The closest fit to one threefold level has a split-off energy of 803 meV. That doesn't count as a value, since without the coupling another level lies 650 meV lower, and the coupling here may be strong enough to mingle the two.", "Without the coupling, the conduction edge isn't a threefold level that lies clear of the other bands, so it gets no split-off energy.", "Spins at the valence edge: the band's two branches lie within 1 meV of each other. At Γ the level is fourfold, or nearly, so no one linear coefficient describes it.", "Spins at the conduction edge: the band's two branches lie within 1 meV of each other. Near Γ they have no splitting that is linear in k, or one with a coefficient under 0.05 eV Å.", "The remaining notes are on the crystal's structure and ground state.", "The crystal lies 31 meV per atom above another structure of this formula, a measured one (COD 2310817) in space group Pa-3.", "In our tests on crystals of molecules, so narrow a gap in r²SCAN+rVV10 was typically 25 to 40% narrower than HSE06's, which may itself be too narrow."]}, "run_times": {"this_property": ["r²SCAN single point, 2 runs (5 atoms): 3 s (54 k-points) and 5 s (256 k-points) on 4 vCPUs (AMD EPYC).", "r²SCAN single point with band energies, 2 runs (5 atoms, 54 k-points): 3 s (bands at 4 k-points) and 4 s (bands at 19 k-points) on 4 vCPUs (AMD EPYC).", "r²SCAN+SOC single point with band energies (5 atoms, 54 k-points, with a search for the band edges over many further k-points): 12 s on 16 vCPUs (Intel Xeon).", "Together these used 4.2 vCPU-minutes."]}}